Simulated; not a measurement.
{"formula": "La2HAsO", "space_group": "I-4m2", "property": "refractive index and optical absorption", "method": {"name": "r²SCAN by independent particles, moved to HSE06's gap, without excitons, local fields, phonons or spin–orbit coupling", "program": "dft", "known_error": "In our tests on 54 crystals with direct gaps over 1.2 eV, it missed the refractive index measured below the gap by 3% on average, while Abbe numbers were about a quarter too high, and absorption near the edge was often only half the measured."}, "notes": ["r²SCAN misplaces the f levels of La, so the transitions from or to them are unreliable.", "Coordinates of k are in the reciprocal axes of the conventional cell."], "caution": "Some of these results are doubtful; see the notes after them.", "structure": {"cell": {"a": 3.912, "c": 12.716}, "sites": [["La", "4e", 0, 0, 0.3603], ["H", "2c", 0, 0.5, 0.25], ["As", "2a", 0, 0, 0], ["O", "2d", 0, 0.5, 0.75]], "relaxed_in": "r²SCAN", "starting_structure": "a calculated one from the Alexandria database"}, "values": {"refractive_index_at_long_wavelengths": 3.07, "electronic_permittivity": 9.45, "refractive_index_at_589_nm": 3.4, "refractive_index_at_589_nm_by_polarisation": {"across c": 3.39, "along c": 3.43}, "birefringence_at_long_wavelengths": 0.209, "birefringence_at_589_nm": 0.034, "abbe_number": null, "onset_of_direct_absorption_at_1_per_μm_eV": 0.74, "onset_above_band_gap_eV": 0.27, "onset_of_direct_absorption_at_10_per_μm_eV": 1.95, "direct_absorption_at_589_nm_per_μm": 15, "efficiency_of_an_ideal_solar_cell_0.5_μm_thick_by_direct_absorption_percent": 10.6}, "ground_state": {"method": "r²SCAN", "program": "dft", "energy_above_hull_meV_per_atom": 52, "magnetic_order": "none"}, "notes_on_the_results": {"notes": ["Every transition is moved up by 0.23 eV, which makes the least direct gap 0.47 eV, as in HSE06. That is also its band gap.", "The transition across r²SCAN's least direct gap, at the zone-boundary point k = (0, 0, 1), is weak: its Kane energy 2|p|²/m is 0.12 eV, as a mean over polarisations (0.17 across c and 0.00 along c). That is summed over the 2 transitions within about 0.03 eV of the lowest. The first transition at that point whose mean Kane energy is 1 eV or more lies 1.40 eV higher.", "Some polarisation reaches 1 per μm at 0.54 eV, and at 1.75 eV all of them do, a spread of 1.21 eV. By axis, it is first reached at 0.54 eV across c and 1.75 eV along c.", "Up to 7 eV, the mean ε₂, smoothed by 0.1 eV, has peaks of 4.5 at 2.1 eV, 9.4 at 3.6 eV, 9.9 at 4.2 eV and 8.7 at 6.0 eV.", "Light of 589 nm lies above the direct gap, so the index there is the real part of a complex one, which we haven't tested and which can change fast with the wavelength. The mean index doesn't rise from 656 nm to 486, where it is 3.61 and 3.47, so it has no Abbe number.", "Sunlight (AM1.5G) offers 66.8 mA/cm² above the band gap of 0.47 eV, of which a film 500 nm thick on a mirror, with no reflection at its front, absorbs 54.3. With only the radiative loss of a perfect absorber with that gap, a film's efficiency would be 10.6%.", "Spin–orbit coupling, which is left out, narrows the least direct gap by 0.12 eV, and may move the onsets by as much.", "The onsets share the error of HSE06's gap. In our tests on 27 semiconductors to which it gave under 1 eV, HSE06 missed the measured gap by 0.2 eV on average.", "The remaining notes are on the crystal's structure and ground state.", "In r²SCAN, a gap as narrow as this crystal's is often half the real one, or less."]}, "run_times": {"this_property": ["HSE06 single point with band energies, 2 runs (5 atoms, 147 k-points): 18 s (bands at 3 k-points) and 19 s (bands at 2 k-points) on 16 vCPUs (Intel Xeon).", "r²SCAN single point with independent-particle optics (5 atoms, 400 k-points, 200-point k-mesh for the optics, 66 bands, k·p interpolation between the k-points): 37 s on 4 vCPUs (Intel Xeon).", "r²SCAN single point with independent-particle optics (5 atoms, 400 k-points, 1 k-point for the optics, 31 empty bands): 13 s on 4 vCPUs (Intel Xeon).", "Together these used 13 vCPU-minutes."]}}